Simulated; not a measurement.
{"material": "amorphous Ge₂₈Se₆₂S₁₀", "nominal_atomic_percent": {"Ge": 28.0, "S": 10.0, "Se": 62.0}, "how_its_cells_were_made": "A learned potential (a NEP) cooled 6 melts of about 100 atoms (starting temperature 1200 K) at 0.7 K/ps, under 0.3 GPa, and another, PET-MAD, annealed them. VASP, in r²SCAN+rVV10 without spin, then relaxed each glass's atoms and volume at 0 K. The melts were cooled under a load, which was chosen to bring six trial glasses near their measured densities. So fast a quench leaves more disorder than a real glass has, and the composition may really crystallise or unmix.", "cell": "Number 2 of 6. One cell's values scatter about the glass's.", "atoms_in_the_cell": {"Ge": 28, "S": 10, "Se": 62}, "structure": {"method": "A learned potential's quench, last relaxed in r²SCAN+rVV10 by our DFT code.", "cubic_cell_side_angstrom": 14.365, "positions_angstrom": {"Ge": [[7.72, 12.43, 9.81], [12.54, 13.64, 6.59], [10.01, 3.96, 8.68], [8.87, 8.06, 4.23], [3.7, 9.26, 12.71], [11.03, 13.37, 1.57], [4.6, 1.94, 12.93], [9.6, 2.2, 1.58], [12.09, 6.93, 14.02], [5.91, 12.03, 12.79], [5.67, 0.92, 6.12], [8.07, 6.33, 9.15], [12.67, 2.67, 6.26], [5.73, 9.95, 4.29], [13.86, 13.03, 0.65], [12.22, 1.24, 9.34], [1.84, 5.43, 7.96], [2.59, 3.78, 10.86], [2.58, 4.43, 5.15], [14.11, 7.48, 6.29], [11.53, 10.42, 14.14], [3.96, 12.83, 5.33], [12.62, 10.34, 7.22], [8.0, 0.46, 12.72], [9.42, 5.62, 1.55], [6.82, 9.18, 11.07], [13.86, 12.54, 9.58], [4.1, 9.15, 1.76]], "S": [[2.14, 3.37, 7.05], [10.99, 14.3, 8.04], [11.71, 11.75, 5.74], [0.13, 13.27, 7.57], [9.9, 11.76, 0.51], [13.71, 2.42, 8.2], [3.23, 5.57, 9.69], [4.62, 7.96, 14.28], [7.28, 10.27, 12.97], [3.83, 14.33, 7.01]], "Se": [[12.86, 0.8, 4.81], [9.69, 1.88, 13.59], [11.26, 8.38, 4.37], [3.94, 4.21, 12.75], [4.46, 3.62, 3.97], [13.48, 4.65, 5.2], [10.78, 2.68, 10.51], [1.59, 11.7, 10.34], [6.82, 13.58, 14.36], [10.4, 3.36, 6.43], [7.8, 12.82, 7.48], [13.31, 14.35, 11.01], [12.41, 7.97, 11.9], [3.74, 11.5, 13.55], [9.32, 0.15, 2.77], [11.78, 3.16, 1.89], [7.63, 4.02, 8.83], [2.51, 2.7, 1.11], [12.12, 8.67, 1.3], [0.51, 9.79, 7.04], [1.8, 12.57, 4.31], [1.53, 10.26, 4.02], [8.33, 7.68, 1.96], [6.59, 2.03, 11.67], [8.04, 10.16, 4.85], [7.93, 3.81, 2.06], [2.67, 6.66, 6.09], [7.03, 7.55, 7.36], [0.28, 3.65, 11.36], [4.53, 9.18, 10.5], [12.09, 10.96, 9.45], [5.83, 3.29, 5.84], [1.42, 1.02, 2.34], [7.72, 0.78, 7.3], [5.66, 13.99, 4.12], [4.65, 10.75, 6.24], [11.43, 8.26, 6.75], [10.44, 6.23, 9.23], [4.87, 7.84, 3.6], [14.09, 5.7, 0.13], [1.77, 9.64, 1.76], [4.62, 1.57, 0.91], [2.87, 0.62, 11.93], [9.31, 13.48, 11.23], [7.91, 6.3, 5.57], [10.54, 9.37, 12.28], [1.77, 13.61, 0.82], [1.39, 8.81, 12.55], [1.17, 9.39, 10.26], [13.55, 11.4, 13.32], [11.28, 5.24, 2.95], [10.09, 5.68, 13.66], [5.32, 11.13, 2.27], [5.55, 12.84, 10.6], [0.77, 4.1, 3.63], [0.47, 5.83, 12.27], [8.19, 10.11, 9.39], [7.35, 6.89, 11.33], [12.85, 12.27, 2.68], [3.14, 1.7, 9.85], [12.34, 0.42, 0.16], [14.11, 6.3, 8.51]]}}, "density": {"method": "The volume that VASP's r²SCAN+rVV10 gave after the learned potential's quench.", "known_error": "It was about 4% under the measured density in 32 chalcogenide glasses and films.", "g_per_cm3": 4.06}, "thermal_conductivity": {"method": "Calculated by the harmonic theory of Allen and Feldman, in r²SCAN+rVV10 without spin, by our plane-wave PAW DFT code. That relaxed the cell's atoms again at its volume, to 0.003 eV/Å, and found its force constants by perturbation theory, at 300 eV and Γ. They were interpolated to 4×4×4 wavevectors, with the long-ranged forces of the Born charges. A mode's diffusivity sums its couplings to the others by the heat flux, and we gave that sum's delta function a Gaussian's standard deviation of 0.43 meV, which is four spacings of the lower half of the modes. The modes have Bose–Einstein statistics, and the structure is frozen at every temperature. Anharmonicity, the long free paths of sound waves, any electrons' heat and a film's interfaces are left out.", "known_error": "It usually reads low, and it failed its check on changes. For about 35 chalcogenide glasses and films at room temperature, it gave a median of about 0.75 of the measured value, and 0.6 to 1.15 for eight in ten. Most bulk selenides read about 0.7, as did Ge₂Sb₂Te₅, the best-measured film, while one laboratory's films and two Te-rich glasses mostly read high. It followed the changes among bulk Ge–Ga–Se glasses, but among like tellurides it did worse than assuming none. Other temperatures are unchecked, and many such glasses soften or crystallise below 600 K.", "at_300_k_w_per_m_k": 0.148, "along_x_y_and_z_at_300_k_w_per_m_k": [0.121, 0.189, 0.135], "by_temperature_w_per_m_k": {"100 K": 0.131, "150 K": 0.14, "200 K": 0.145, "250 K": 0.147, "300 K": 0.148, "400 K": 0.15, "500 K": 0.151, "600 K": 0.151}}, "dielectric_response": {"method": "Perturbation theory in r²SCAN+rVV10 by our DFT code, on one shifted k-point, with the ions' part from the harmonic modes at Γ. One soft mode can dominate that part in a cell.", "known_error": "These weren't checked against measurements, and defect levels in a quenched cell's gap can inflate them. In 99 chalcogenide cells the electronic constant was a median 6% above that of a method in VASP, and the static one 9%. In this cell, the program warned that the k-points may be too few for this response.", "electronic_dielectric_constant": 5.97, "static_dielectric_constant": 7.83, "mean_born_charges_e": {"Ge": 2.39, "S": -1.42, "Se": -0.85}}, "run_times": ["r²SCAN+rVV10 relaxation, perturbation theory with a field and Allen–Feldman sums in our DFT code (100 atoms): 970 s on 16 vCPUs (AMD EPYC)."]}